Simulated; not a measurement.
{"material": "amorphous Ge₃₉Se₅₄Te₇", "nominal_atomic_percent": {"Ge": 39.0, "Se": 54.0, "Te": 7.0}, "how_its_cells_were_made": "A learned potential (a NEP) cooled 6 melts of about 100 atoms (starting temperature 1200 K) at 0.7 K/ps, under 0.3 GPa, and another, PET-MAD, annealed them. VASP, in r²SCAN+rVV10 without spin, then relaxed each glass's atoms and volume at 0 K. The melts were cooled under a load, which was chosen to bring six trial glasses near their measured densities. So fast a quench leaves more disorder than a real glass has, and the composition may really crystallise or unmix.", "cell": "Number 5 of 6. One cell's values scatter about the glass's.", "atoms_in_the_cell": {"Ge": 39, "Se": 54, "Te": 7}, "structure": {"method": "A learned potential's quench, last relaxed in r²SCAN+rVV10 by our DFT code.", "cubic_cell_side_angstrom": 14.398, "positions_angstrom": {"Ge": [[7.04, 2.71, 0.14], [6.99, 11.22, 12.16], [10.7, 6.23, 0.53], [3.91, 6.04, 5.33], [10.2, 12.48, 2.87], [5.41, 5.65, 12.19], [8.32, 7.67, 11.15], [8.38, 4.17, 6.49], [5.8, 1.94, 11.34], [13.05, 8.1, 10.11], [9.7, 1.43, 11.18], [0.42, 6.22, 3.96], [7.94, 0.89, 4.41], [4.88, 12.7, 4.31], [3.49, 13.94, 9.97], [8.49, 10.02, 8.41], [2.06, 3.03, 4.92], [7.94, 7.46, 5.53], [12.99, 13.69, 2.81], [14.04, 5.03, 10.84], [0.05, 1.6, 5.53], [1.47, 12.81, 3.92], [13.64, 10.33, 12.87], [4.63, 10.88, 1.84], [12.43, 3.32, 13.49], [1.23, 6.35, 8.18], [0.04, 3.19, 2.07], [0.34, 1.37, 9.61], [1.55, 12.92, 7.58], [4.5, 9.24, 13.63], [9.59, 1.52, 7.39], [7.17, 5.04, 2.93], [1.2, 10.28, 3.87], [8.04, 11.12, 5.45], [9.02, 1.26, 0.4], [7.44, 4.92, 13.48], [0.61, 12.71, 11.5], [12.03, 9.9, 1.63], [0.12, 8.4, 7.02]], "Se": [[0.66, 4.79, 5.8], [6.71, 9.46, 6.68], [10.53, 8.13, 2.08], [1.46, 10.3, 6.33], [10.5, 3.71, 7.48], [2.32, 2.99, 2.57], [14.26, 2.07, 14.36], [9.3, 14.25, 12.89], [14.03, 13.3, 9.41], [12.17, 6.01, 9.5], [2.41, 14.16, 12.08], [3.19, 14.02, 5.22], [13.52, 2.21, 7.6], [6.26, 6.87, 10.35], [13.25, 12.67, 13.1], [4.94, 13.23, 2.02], [5.82, 14.38, 10.05], [8.42, 9.26, 12.81], [11.84, 9.16, 11.86], [14.02, 9.22, 0.54], [6.76, 13.18, 5.75], [5.91, 3.18, 2.22], [1.2, 10.41, 11.52], [10.75, 11.6, 0.61], [8.4, 10.63, 3.24], [7.9, 3.02, 10.9], [5.9, 6.86, 3.97], [4.38, 10.39, 4.18], [0.85, 7.31, 10.71], [2.65, 6.94, 3.5], [3.29, 11.85, 8.96], [10.02, 0.09, 9.23], [10.18, 0.38, 5.4], [12.97, 2.43, 3.8], [9.96, 11.07, 6.83], [9.08, 4.41, 4.19], [5.39, 1.31, 13.59], [9.57, 8.07, 9.14], [6.33, 9.69, 0.75], [11.9, 2.36, 11.34], [7.89, 6.33, 1.04], [4.26, 3.65, 5.62], [8.35, 14.04, 2.01], [0.87, 13.79, 1.87], [13.96, 5.53, 1.85], [7.07, 5.9, 7.24], [4.86, 10.1, 11.52], [7.65, 11.67, 9.76], [2.56, 1.12, 8.45], [13.01, 9.66, 8.37], [2.8, 10.42, 0.46], [7.28, 2.14, 7.1], [13.94, 13.65, 5.25], [13.08, 5.57, 13.16]], "Te": [[4.11, 3.83, 10.78], [12.82, 10.97, 3.89], [13.0, 7.68, 4.99], [9.65, 5.66, 12.23], [3.66, 6.77, 13.72], [3.73, 7.29, 7.55], [10.67, 3.24, 1.03]]}}, "density": {"method": "The volume that VASP's r²SCAN+rVV10 gave after the learned potential's quench.", "known_error": "It was about 4% under the measured density in 32 chalcogenide glasses and films.", "g_per_cm3": 4.44}, "thermal_conductivity": {"method": "Calculated by the harmonic theory of Allen and Feldman, in r²SCAN+rVV10 without spin, by our plane-wave PAW DFT code. That relaxed the cell's atoms again at its volume, to 0.003 eV/Å, and found its force constants by perturbation theory, at 300 eV and Γ. They were interpolated to 4×4×4 wavevectors, with the long-ranged forces of the Born charges. A mode's diffusivity sums its couplings to the others by the heat flux, and we gave that sum's delta function a Gaussian's standard deviation of 0.4 meV, which is four spacings of the lower half of the modes. The modes have Bose–Einstein statistics, and the structure is frozen at every temperature. Anharmonicity, the long free paths of sound waves, any electrons' heat and a film's interfaces are left out.", "known_error": "It usually reads low, and it failed its check on changes. For about 35 chalcogenide glasses and films at room temperature, it gave a median of about 0.75 of the measured value, and 0.6 to 1.15 for eight in ten. Most bulk selenides read about 0.7, as did Ge₂Sb₂Te₅, the best-measured film, while one laboratory's films and two Te-rich glasses mostly read high. It followed the changes among bulk Ge–Ga–Se glasses, but among like tellurides it did worse than assuming none. Other temperatures are unchecked, and many such glasses soften or crystallise below 600 K.", "at_300_k_w_per_m_k": 0.159, "along_x_y_and_z_at_300_k_w_per_m_k": [0.13, 0.153, 0.195], "by_temperature_w_per_m_k": {"100 K": 0.141, "150 K": 0.151, "200 K": 0.156, "250 K": 0.158, "300 K": 0.159, "400 K": 0.161, "500 K": 0.161, "600 K": 0.162}}, "dielectric_response": {"method": "Perturbation theory in r²SCAN+rVV10 by our DFT code, on one shifted k-point, with the ions' part from the harmonic modes at Γ. One soft mode can dominate that part in a cell.", "known_error": "These weren't checked against measurements, and defect levels in a quenched cell's gap can inflate them. In 99 chalcogenide cells the electronic constant was a median 6% above that of a method in VASP, and the static one 9%. In this cell, the program warned that the k-points may be too few for this response.", "electronic_dielectric_constant": 8.14, "static_dielectric_constant": 13.7, "mean_born_charges_e": {"Ge": 2.23, "Se": -1.47, "Te": -1.08}}, "run_times": ["r²SCAN+rVV10 relaxation, perturbation theory with a field and Allen–Feldman sums in our DFT code (100 atoms): 1,064 s on 16 vCPUs (AMD EPYC)."]}